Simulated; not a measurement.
{"formula": "CuAl", "space_group": "C2/m", "property": "surface energy and work function", "of": {"face": "(3 1 -3)", "termination": "Al, with CuAl at 0.15 Å beneath it as cut"}, "method": {"name": "r²SCAN on a slab", "program": "dft", "known_error": "In our r²SCAN tests, work functions were 0.2 eV too low on average and up to 0.7 (37 faces of 16 crystals), and five elements' mean surface energies within 21% of measurement; compounds' are untested."}, "notes": ["The surface stress is rough: in our test on one face of a metal, it went from 0.8 to 1.9 N/m with the mesh and the thickness.", "The slab is bare and stoichiometric. A learned potential (PET-OMat) chose its cut and starting positions, from which r²SCAN relaxed it. A reconstruction may have been missed, and no other thickness was tried."], "structure": {"cell": {"a": 11.996, "b": 4.06, "c": 6.862, "beta": 124.99}, "sites": [["Cu", "2a", 0, 0, 0], ["Cu", "4i", 0.1085, 0, 0.4454], ["Cu", "4i", 0.2578, 0, 0.2753], ["Al", "2d", 0, 0.5, 0.5], ["Al", "4i", 0.1557, 0, 0.8499], ["Al", "4i", 0.3771, 0, 0.7584]], "relaxed_in": "r²SCAN", "starting_structure": "a measured one from the Crystallography Open Database", "slab": {"atoms": 60, "thickness_A": 12.0, "surface_cell": {"a": 8.54, "b": 8.55, "gamma": 109.8}}}, "values": {"surface_energy_J_per_m2": 1.41, "work_function_eV": 4.66, "tensile_surface_stress_averaged_over_directions_N_per_m": 1.7, "outer_atoms_move_out_from_slab_middle_A": {"Al": -0.05}}, "ground_state": {"method": "r²SCAN", "program": "dft", "energy_above_hull_meV_per_atom": 0, "magnetic_order": "none"}, "notes_on_the_results": {"notes": ["The cut breaks 26.2 Cu–Al (2.43 to 2.76 Å), 11.6 Al–Al (2.85 to 3.06 Å) and 8.7 Cu–Cu (2.54 to 2.64 Å) bonds per nm², for the two new faces together."]}, "run_times": {"this_property": ["The learned potential PET-OMat, first guess at the structure, which DFT may not use (10 atoms): 9 s on 4 vCPUs (Intel Xeon).", "The learned potential PET-OMat, screening and relaxations of candidate slabs, 3 runs (at most 112 atoms): from 36 s (1 face) to 3.2 min (16 faces) on 16 vCPUs, summing to 4.5 min.", "r²SCAN relaxation in a fixed cell, 3 runs (60 atoms, cell with vacuum, 4 steps): from 5.8 min (24 k-points) to 11 min (25 k-points) on 16 vCPUs (AMD EPYC), summing to 23 min.", "r²SCAN single point, 6 runs: from 53 s (10 atoms, 1,617 k-points) to 7.9 min (60 atoms, 49 k-points, cell with vacuum) on 16 vCPUs, summing to 17 min.", "Together these used 12 vCPU-hours.", "These runs were for 3 cuts of its faces together."]}}